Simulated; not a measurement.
{"material": "amorphous Sn₇₂Al₂₈ oxide", "family": "amorphous oxide semiconductors", "design": {"base": "Sn", "second": "Al", "second_percent": 28, "third": null, "third_percent": 0, "fourth": null, "fourth_percent": 0}, "nominal_atomic_percent": {"Al": 9.79, "O": 65.03, "Sn": 25.17}, "method": "One cell of this glass, which learned potentials quenched from the melt and DFT then relaxed. One cell's values scatter about the glass's. Springs kept the hot anions from pairing. So fast a quench leaves more disorder than a real glass has, and the composition may really crystallise or unmix. VASP then calculated the cells in r²SCAN+rVV10 at one k-point, without spin. A learned potential proposes how the ions follow a strain or a field, and directions in which it slides are pinned. That can leave one cell's modulus a fifth too high. The moduli are Voigt's averages, an upper bound. Neighbours are counted within 1.32 times the cation's usual distance to its three nearest anions, and their means are over the cations. The mean bond length averages each kind of bond's median. The formation energy is from the elements' crystals and molecules, with no correction. The electrons' responses are plain r²SCAN's. The spectrum is of independent electrons on a finer mesh, with the empty bands raised by HSE06's shift. Tauc's line is fitted where α is 30,000 to 200,000 per cm, and no gap is given where it ends well below the cells' lowest transitions. The index is at 633 nm, from ε∞ in a finite field, with that spectrum's dispersion.", "check_against_measurements": {"summary": "Against measurements on dense films and bulk glasses of oxides and oxynitrides, this method's mean error, and its root-mean-square error in a change, were: density 1% low and 5% (45 cases); Young's modulus 18% low and 21% (29 cases); index 1% high and 3% (34 cases); dielectric constant κ 3% low and 37% (76 cases); Tauc gap 13% low and 23% (31 cases, and 1 with no value). Over amorphous materials of all sorts, they were 1% high and 2% for 50 bond lengths, and 1% high and 13% for 53 coordination numbers. No formation energy or thermal conductivity was compared.", "properties": {"density": {"bar": "met", "least_change_taken_as_resolved": "12%"}, "Young's modulus": {"bar": "missed, with an error in a change of 21% (23% among films), against a bar of 11% and 64% for predicting no change", "least_change_taken_as_resolved": "26%"}, "refractive index": {"bar": "missed, with an error in a change of 4.1% among films, against a bar of 3.5% and 19% for predicting no change", "least_change_taken_as_resolved": "7%"}, "dielectric constant κ": {"bar": "missed, with an error in a change of 37% (45% among films), against a bar of 15% and 90% for predicting no change", "least_change_taken_as_resolved": "57%"}, "mean bond length": {"bar": "missed, with an error in a change of 2.7% among films, against a bar of 2% and 22% for predicting no change", "least_change_taken_as_resolved": "4%"}, "mean coordination number": {"bar": "missed, with an error in a change of 13% (15% among films), against a bar of 10% and 69% for predicting no change", "least_change_taken_as_resolved": "17%"}}}, "atoms_in_the_cell": {"Al": 10, "O": 67, "Sn": 26}, "density_g_per_cm3": 5.877, "youngs_modulus_gpa": 121.553, "mean_coordination": 5.5, "mean_bond_length_angstrom": 2.001, "formation_energy_ev_per_atom": -2.076, "bulk_modulus_gpa": 119.195, "shear_modulus_gpa": 45.695, "failures": [], "structure_from_the_learned_potential": {"cubic_cell_side_angstrom": 10.785, "positions_angstrom": {"Al": [[10.756, 0.029, 4.864], [3.859, 10.506, 2.001], [7.866, 1.066, 4.587], [6.486, 0.691, 9.416], [9.079, 9.431, 2.502], [8.109, 6.706, 2.65], [2.051, 5.011, 3.856], [10.53, 3.054, 5.546], [2.854, 9.501, 4.808], [0.056, 6.743, 2.138]], "O": [[8.846, 5.547, 3.873], [5.511, 4.441, 4.281], [9.696, 3.035, 1.856], [10.578, 1.152, 9.898], [3.286, 6.125, 2.916], [7.825, 10.512, 3.352], [9.115, 0.059, 5.603], [2.454, 5.129, 7.971], [1.214, 5.783, 1.038], [9.991, 9.768, 0.888], [7.849, 0.088, 8.392], [7.825, 0.92, 0.006], [4.737, 3.25, 7.221], [1.988, 3.486, 10.283], [5.248, 7.051, 6.285], [9.343, 6.421, 1.208], [2.114, 3.661, 2.693], [6.558, 9.726, 5.654], [3.632, 2.386, 4.912], [0.608, 7.097, 6.446], [6.584, 7.153, 3.911], [6.153, 1.555, 4.958], [8.747, 2.64, 4.815], [4.545, 8.437, 8.907], [7.546, 2.811, 8.22], [4.846, 7.167, 1.03], [6.988, 2.547, 2.806], [8.58, 7.607, 6.04], [5.641, 5.716, 8.308], [2.93, 1.219, 9.9], [4.637, 3.864, 1.709], [5.359, 9.662, 2.106], [7.586, 8.405, 1.962], [2.99, 9.59, 0.702], [1.268, 3.935, 5.171], [8.185, 8.795, 10.123], [7.212, 4.022, 10.654], [5.173, 0.215, 7.985], [2.724, 6.761, 9.949], [8.411, 5.769, 8.469], [10.391, 2.382, 7.201], [1.438, 1.145, 1.377], [7.334, 4.733, 6.233], [6.915, 6.716, 10.565], [10.005, 9.425, 8.033], [6.878, 8.377, 7.832], [0.009, 6.972, 9.445], [4.227, 1.424, 1.886], [10.607, 4.003, 9.181], [3.029, 8.098, 6.925], [2.61, 10.246, 3.224], [0.339, 1.703, 4.452], [7.085, 5.266, 2.274], [9.58, 7.819, 3.263], [4.526, 4.514, 10.136], [9.923, 4.694, 6.142], [3.892, 10.427, 5.892], [5.479, 2.092, 9.908], [0.629, 6.04, 3.673], [2.337, 2.095, 7.342], [5.539, 10.248, 10.388], [1.213, 9.776, 5.591], [1.785, 9.857, 8.803], [4.242, 8.435, 4.314], [10.506, 10.28, 3.231], [1.252, 8.092, 1.929], [3.221, 5.398, 5.249]], "Sn": [[2.838, 7.075, 1.183], [8.915, 6.89, 10.092], [3.577, 10.158, 9.574], [9.111, 3.938, 7.799], [7.098, 6.51, 7.051], [4.682, 1.417, 6.376], [6.296, 9.121, 3.731], [3.801, 6.614, 8.209], [1.195, 5.359, 9.813], [7.512, 4.173, 4.272], [1.058, 8.694, 7.42], [0.638, 2.437, 2.569], [5.055, 9.054, 6.948], [7.978, 2.615, 1.033], [8.301, 9.51, 6.911], [6.304, 8.568, 0.368], [9.323, 10.466, 9.816], [5.928, 3.766, 8.817], [3.757, 2.718, 0.215], [1.06, 10.05, 1.716], [2.824, 3.809, 6.424], [10.079, 6.498, 5.155], [4.91, 2.701, 3.355], [4.715, 6.409, 4.371], [1.06, 2.194, 8.88], [5.817, 5.289, 0.78]]}}, "structure_relaxed_by_dft": {"cubic_cell_side_angstrom": 10.776, "positions_angstrom": {"Al": [[10.756, 0.012, 4.867], [3.856, 10.508, 1.991], [7.87, 1.045, 4.614], [6.483, 0.708, 9.406], [9.071, 9.42, 2.497], [8.096, 6.701, 2.644], [2.048, 5.008, 3.855], [10.518, 3.035, 5.545], [2.854, 9.514, 4.792], [0.045, 6.739, 2.134]], "O": [[8.831, 5.535, 3.865], [5.502, 4.444, 4.274], [9.682, 3.01, 1.877], [10.568, 1.151, 9.896], [3.282, 6.117, 2.913], [7.83, 10.503, 3.359], [9.121, 0.048, 5.609], [2.445, 5.122, 7.975], [1.202, 5.778, 1.035], [9.979, 9.758, 0.883], [7.842, 0.091, 8.38], [7.821, 0.929, 0.002], [4.731, 3.249, 7.211], [1.98, 3.487, 10.278], [5.265, 7.063, 6.259], [9.329, 6.413, 1.194], [2.132, 3.657, 2.686], [6.558, 9.718, 5.655], [3.629, 2.378, 4.898], [0.612, 7.074, 6.439], [6.58, 7.152, 3.899], [6.163, 1.544, 4.973], [8.747, 2.624, 4.806], [4.569, 8.426, 8.941], [7.534, 2.791, 8.214], [4.833, 7.179, 1.029], [6.957, 2.557, 2.793], [8.583, 7.598, 6.024], [5.639, 5.713, 8.28], [2.924, 1.226, 9.883], [4.628, 3.875, 1.691], [5.358, 9.675, 2.114], [7.573, 8.401, 1.952], [2.986, 9.59, 0.697], [1.263, 3.923, 5.162], [8.18, 8.792, 10.116], [7.218, 4.037, 10.633], [5.174, 0.219, 7.984], [2.709, 6.767, 9.952], [8.403, 5.763, 8.453], [10.389, 2.367, 7.204], [1.425, 1.152, 1.37], [7.325, 4.711, 6.224], [6.898, 6.719, 10.538], [10.004, 9.408, 8.033], [6.883, 8.36, 7.833], [0.013, 6.976, 9.425], [4.215, 1.434, 1.873], [10.576, 3.999, 9.197], [3.038, 8.058, 6.971], [2.606, 10.256, 3.215], [0.346, 1.688, 4.455], [7.067, 5.277, 2.261], [9.568, 7.804, 3.247], [4.511, 4.533, 10.108], [9.918, 4.678, 6.144], [3.895, 10.408, 5.895], [5.471, 2.106, 9.899], [0.626, 6.031, 3.667], [2.34, 2.086, 7.331], [5.539, 10.265, 10.39], [1.221, 9.747, 5.594], [1.792, 9.86, 8.788], [4.222, 8.427, 4.302], [10.503, 10.255, 3.234], [1.248, 8.087, 1.931], [3.218, 5.389, 5.246]], "Sn": [[2.829, 7.073, 1.191], [8.902, 6.888, 10.072], [3.584, 10.159, 9.563], [9.099, 3.923, 7.797], [7.1, 6.499, 7.025], [4.676, 1.415, 6.369], [6.295, 9.118, 3.731], [3.807, 6.599, 8.246], [1.184, 5.351, 9.806], [7.502, 4.152, 4.264], [1.063, 8.663, 7.429], [0.649, 2.437, 2.582], [5.061, 9.04, 6.959], [7.965, 2.625, 1.029], [8.301, 9.492, 6.915], [6.295, 8.571, 0.35], [9.312, 10.461, 9.803], [5.926, 3.772, 8.8], [3.751, 2.727, 0.203], [1.057, 10.045, 1.705], [2.819, 3.81, 6.424], [10.072, 6.472, 5.153], [4.886, 2.718, 3.336], [4.708, 6.408, 4.368], [1.068, 2.179, 8.878], [5.804, 5.301, 0.767]]}}, "run_times": ["melt and quench on the learned potential PET-MAD-S 1.6 (with VASP's single points, to correct its pressure), 6 runs (100 to 103 atoms): 1,968 to 4,267 s each on 16 vCPUs (AMD EPYC, Intel Xeon).", "r²SCAN+rVV10 relaxation in VASP, 6 runs (100 to 103 atoms): 358 to 542 s each on 16 vCPUs (AMD EPYC, Intel Xeon).", "r²SCAN response to a field in VASP, 4 runs (100 to 103 atoms): 1,446 to 2,683 s each on 16 vCPUs (AMD EPYC).", "r²SCAN+rVV10 force constants in VASP, 4 runs (100 to 103 atoms): 661 to 1,090 s each on 16 vCPUs (AMD EPYC, Intel Xeon).", "r²SCAN+rVV10 elastic constants in VASP, 6 runs (100 to 103 atoms): 865 to 1,178 s each on 16 vCPUs (AMD EPYC, Intel Xeon).", "HSE06 levels in VASP, 4 runs (100 to 103 atoms): 151 to 335 s each on 16 vCPUs (AMD EPYC, Intel Xeon).", "r²SCAN optical spectrum in VASP, 4 runs (100 to 103 atoms): 1,226 to 2,504 s each on 16 vCPUs (AMD EPYC, Intel Xeon)."]}